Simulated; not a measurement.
{"formula": "Pt9Ga2Sn", "space_group": "P4/mmm", "property": "optical response and colour of a metal", "method": {"name": "r²SCAN", "program": "dft", "known_error": "In our tests on 21 metals, its reflectance near 633 nm missed the measured one by 4 percentage points in the median, but by 19 to 28 in copper, TiN and AuAl₂, and in an earlier test by 38 in VN."}, "notes": ["The spectrum is that of independent particles, without local fields or spin–orbit coupling. The free electrons' damping isn't calculated, but taken as 0.1 eV. The transitions between bands are smeared by 0.1 eV, and their lifetimes, which would smooth peaks and dips, are left out.", "A reflectance is a flat surface's at normal incidence, and the colour is that of its mirror reflection in daylight. They and ε are means over polarisations. The film is free-standing and has that mean ε, and the sunlight is AM1.5G. The sphere is far smaller than the wavelength, and a value for a range is a mean over photon energy.", "The lowest plasmon is taken as the first energy at which ε₁ rises through zero with an ε₂ under 2, or under 5 if that zero is sharp. The strongest peak of energy loss can lie far higher. Over 8 eV ε₁ often grazes zero, so the plasmon can be many eV wide, and another zero could have counted. Its energy hasn't been tested against measurement."], "values": {"unscreened_plasma_energy_of_free_electrons_eV": 2.7, "least_unscreened_plasma_energy_over_polarisations_eV": 1.99, "polarisation_of_plasmon_and_onset": "across c", "lowest_plasmon_eV": 21.31, "interband_onset_eV": null, "reflectance_percent": {"450 nm": 63, "550 nm": 64, "633 nm": 65, "650 nm": 65}, "permittivity_at_633_nm": {"ε1": 9.7, "ε2": 50}, "interband_ε2": {"0.5 eV": 17, "0.75 eV": 18, "1 eV": 27, "1.25 eV": 30, "1.5 eV": 32, "2 eV": 48, "3 eV": 17, "5 eV": 7.9}, "colour_CIELAB": {"L*": 84, "a*": -1, "b*": 1, "C*": 2}, "sunlight_absorbed_by_an_opaque_piece_percent": 40, "daylight_through_a_10_nm_film_percent": 9, "width_of_hyperbolic_range_eV": 0.0, "absorption_of_a_small_sphere_in_water_um2_per_um3": {"400 to 700 nm": 9.3, "700 to 1350 nm": 2.2}, "mean_interband_ε2_from_800_to_2500_nm": 24}, "structure": {"cell": {"a": 3.948, "c": 11.841}, "sites": [["Pt", "1a", 0, 0, 0], ["Pt", "2e", 0, 0.5, 0.5], ["Pt", "2g", 0, 0, 0.337], ["Pt", "4i", 0, 0.5, 0.1748], ["Ga", "2h", 0.5, 0.5, 0.3384], ["Sn", "1c", 0.5, 0.5, 0]], "relaxed_in": "r²SCAN", "starting_structure": "a calculated one from the Alexandria database"}, "ground_state": {"method": "r²SCAN", "program": "dft", "energy_above_hull_meV_per_atom": 8, "magnetic_order": "none"}, "notes_on_the_results": {"notes": ["The free electrons' plasma energy is 2.70 eV (3.0 across c and 2.0 along c). The plasmon is given for light polarised across c, where the crystal conducts best. That polarisation's ε₁ first rises through zero at 0.48 eV, but with an ε₂ of 22 that is too damped to count as a plasmon. The lowest zero that is sharp, or has little loss, is the plasmon at 21.31 eV.", "Up to 8 eV, the mean ε₂ of the transitions between bands has local peaks of 51 at 1.9 eV and 7.6 at 6.8 eV. For light polarised across c, the ε₂ of the transitions between bands is already over 1 at 0.3 eV, the lowest energy that is looked at, so no onset is given. A clear window, in which it stays under 1 just above the plasmon, is looked for only where the plasmon lies under 5 eV.", "The absorption of a small sphere of it in water has no strong, clear peak between 0.5 and 5 eV, but rises to 58 μm² per μm³ by 5 eV. The sphere's plasmon needs ε₁ near −3.5 and a small ε₂.", "From 5.96 eV to 6.09 eV, ε₁ is negative for one polarisation and positive for another, and that is the widest of several such stretches. But to count as hyperbolic it has to be larger in size than ε₂ in both, and no such range is 0.05 eV wide. Within that stretch it comes nearest at 6.04 eV, where ε is 0.14 + 6.5i across c and −0.06 + 6.5i along c."]}, "run_times": {"this_property": ["r²SCAN single point with independent-particle optics (12 atoms, 324 k-points, 162-point k-mesh for the optics, 204 bands, k·p interpolation between the k-points): 2.1 min on 4 vCPUs (Intel Xeon)."]}}